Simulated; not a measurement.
{"material": "amorphous SiO₂/largely crystalline HfO₂ with an oxide layer of Pr, at 3.6×10¹⁴ cations/cm²", "family": "thinner and thicker dipole layers between amorphous silica and largely crystalline hafnia", "design": {"dopant": "Pr", "codopant": null, "share": 50, "cations": 4}, "added_cations_1e14_per_cm2": {"Pr": 3.63}, "method": "Learned potentials made this structure. NEP89 quenched the two films, and PET-MAD relaxed them, and then, with every mass set to 25 u, melted the middle of the stack at 5000 K, held it at 3200 K for 4.5 ps, cooled it to 1400 K in 9 ps and then to 100 K, and relaxed it. r²SCAN in our DFT code at 500 eV (PAW, Γ point, dipole correction) then relaxed it for up to 12 steps, towards 0.12 eV/Å. Atoms tagged 0 stayed where the potentials put them, and those tagged 2 moved as one body. The undoped stacks' and crystalline oxides' values were calculated beforehand in our DFT code, with the same PAW files. A threshold shift is the vacuum step of a blank, which is the same stack with a layer of HfO₂, less this stack's. The learned potential is poor for open 4f shells, so it melted La in place of Pr, and only the DFT relaxation tells the two apart. There Pr is trivalent, with its 4f electrons held in the core, so their levels are left out of the gap. The blank's layer has as many cations as this one. What HSE06 adds to the blank is taken from a blank with eight. No cell was tested for whether bonds still join the silica to the hafnia.", "check_against_measurements": "At this dose the method failed its check. With La, Al and Y, mean shifts from the blank were 0.165 V off, where predicting no shift gives 0.166, though the three came out in the measured order. From the stack with no layer, which wasn't the check's zero, they were 0.05 V off. The measured values were interpolated or scaled from other doses, and the other elements and quantities are unchecked at this one. No measured shift was compared for Pr.", "limits": "There is no silicon channel, gate metal or fixed charge, and the layer was put at the interface by hand. The potentials have no explicit long-range electrostatics. PET-MAD's energies favour large dipoles more than r²SCAN's do, so it probably exaggerates differences between layers. The slab's free faces can set its gap. The melt's height is fixed by an assumed volume for each oxide, which the added thickness mostly repeats.", "note": "This is one small glass. Its step scatters from glass to glass by 0.6 to 1.2 V, depending on the layer, so only the mean of many is a prediction. A state's shares are as our DFT code divides it among the atoms, and another division would give other shares.", "caution": "Some of these results are doubtful; see the notes after them.", "zero_of_the_shifts": "The blank only adds HfO₂ to HfO₂, which should shift nothing, yet its vacuum step lies 0.21 ± 0.05 V from that of the stack with no layer, for an unknown cause. So the zero of these shifts is unsure by about that much, and those from the blank were mostly more negative than the measured ones.", "threshold_shift_of_all_cells_V": {"mean": -0.309, "standard_error": 0.072, "cells": 127, "mean_from_the_stack_with_no_layer": -0.095}, "r2SCAN": {"vacuum_step_hafnia_less_silica_eV": -0.925, "slab_gap_eV": 4.536, "highest_filled_state_shares": {"O": 0.95, "Si": 0.02, "Hf": 0.01, "Pr": 0.01}, "lowest_empty_state_shares": {"O": 0.41, "Si": 0.0, "Hf": 0.59, "Pr": 0.0}, "threshold_shift_V": -0.43, "largest_force_left_eV_per_angstrom": 0.114, "dopants": {"Pr": {"effective_coordination_number": 5.24, "oxygen_bond_angstrom": 2.399, "share_of_its_oxygens_on_Si": 0.68, "share_of_its_oxygens_on_Hf": 0.47}}, "Si_O_Si_bridges": 41, "oxygens_on_one_Si": 15, "O_O_bonds": 0}, "structure_from_the_learned_potentials": {"cell_angstrom": [10.5, 10.5, 28.0], "elements": "O O O O O O Si Si O Si Si O Si Si O O O Si O O O O O Si O Si O O O O O O Si O O Si Si Si O Si O O O O Si O O O Si O O Si Si Si O Si O O O Si O Si O O O Si O O O Si O O O Hf O Hf O O Hf O O O O O Hf Hf O O O O O O Hf O Hf O O O O Hf O O O O O O Hf Hf Hf Hf O O Hf O O O Hf Hf O O O Hf O O O Hf Hf Hf O Hf O O O Hf Hf O O Hf O O O O O Hf Pr O Pr O Pr O O O O Pr", "tags": "0100101101011100000011111000011001011101100101010000111000100011111111112112211222121222121121121111222111121211222221222121222221211211121121111111111111", "positions_angstrom": [[6.141, 8.973, 7.323], [1.804, 4.202, 13.328], [9.391, 1.949, 9.082], [10.166, 5.298, 6.276], [0.975, 7.822, 9.887], [6.963, 2.756, 8.435], [8.343, 3.203, 9.2], [0.788, 0.468, 15.586], [1.742, 6.793, 5.504], [4.956, 8.628, 10.246], [8.683, 5.002, 6.883], [8.64, 0.19, 11.097], [10.27, 8.26, 16.674], [4.522, 0.576, 11.671], [5.403, 3.307, 6.477], [3.148, 7.397, 7.681], [1.824, 9.548, 8.006], [3.17, 6.574, 6.277], [3.683, 3.306, 8.455], [4.172, 9.455, 9.072], [6.162, 0.776, 11.619], [1.055, 8.255, 17.747], [9.491, 6.601, 11.175], [3.671, 3.242, 10.106], [4.788, 7.027, 10.257], [0.199, 6.823, 6.027], [8.494, 9.266, 6.599], [4.538, 7.1, 5.548], [6.724, 8.22, 5.027], [4.001, 1.726, 10.645], [1.638, 6.081, 11.57], [7.877, 6.436, 6.661], [0.592, 8.653, 8.593], [2.248, 3.656, 10.734], [10.077, 9.801, 9.076], [9.038, 0.408, 9.53], [0.502, 7.249, 11.336], [7.232, 10.018, 11.548], [7.638, 0.006, 8.837], [8.718, 5.126, 11.367], [4.021, 0.61, 13.16], [3.407, 5.007, 6.528], [8.854, 4.558, 8.456], [10.259, 4.269, 11.586], [5.357, 8.448, 5.966], [8.87, 8.157, 17.576], [4.016, 9.436, 6.308], [1.663, 0.59, 17.041], [8.147, 7.855, 5.817], [7.968, 3.675, 6.197], [6.979, 1.038, 6.489], [7.304, 10.127, 7.31], [3.167, 4.246, 14.224], [5.631, 5.629, 9.963], [7.479, 9.339, 12.985], [4.506, 4.257, 7.444], [0.11, 7.644, 7.429], [5.345, 5.358, 8.357], [6.522, 8.944, 10.547], [3.329, 9.028, 7.756], [9.567, 7.525, 5.049], [6.842, 2.643, 6.825], [8.109, 3.576, 10.744], [5.28, 8.139, 14.084], [4.175, 9.456, 11.44], [6.822, 8.626, 14.288], [4.855, 4.296, 10.656], [10.316, 9.655, 15.829], [7.106, 5.755, 10.575], [1.33, 4.512, 11.786], [0.738, 8.314, 12.496], [7.08, 9.71, 15.498], [10.277, 3.655, 22.971], [2.995, 9.367, 17.594], [3.18, 8.887, 15.769], [10.275, 10.346, 21.445], [5.025, 9.227, 21.158], [6.717, 5.282, 19.244], [5.121, 6.692, 18.816], [5.025, 6.505, 20.959], [5.026, 3.976, 21.149], [6.773, 3.656, 22.968], [3.064, 2.587, 18.774], [8.525, 9.231, 21.153], [5.016, 1.4, 18.829], [6.775, 5.094, 21.439], [10.278, 6.462, 22.911], [10.273, 1.212, 22.922], [6.796, 2.597, 18.988], [1.524, 9.226, 21.154], [10.273, 5.845, 19.292], [3.368, 5.324, 19.318], [1.524, 7.753, 22.542], [3.206, 0.115, 19.308], [5.493, 6.409, 15.371], [8.526, 3.981, 21.157], [10.285, 2.673, 18.694], [10.165, 1.585, 15.255], [8.252, 5.383, 17.241], [6.843, 9.294, 17.659], [5.033, 1.255, 20.962], [8.525, 6.508, 20.956], [3.272, 8.902, 22.973], [6.641, 0.048, 19.312], [3.396, 7.791, 18.747], [10.253, 0.181, 19.366], [6.732, 3.982, 17.402], [1.525, 2.507, 22.547], [8.427, 6.547, 18.828], [5.024, 7.755, 22.545], [5.629, 7.697, 16.975], [4.952, 5.32, 17.236], [10.277, 5.092, 21.439], [3.276, 6.459, 22.915], [1.53, 6.503, 20.957], [10.273, 8.903, 22.97], [3.275, 10.34, 21.444], [8.25, 1.086, 15.555], [6.774, 6.462, 22.914], [6.776, 8.904, 22.971], [8.526, 1.26, 20.962], [1.297, 1.458, 18.927], [1.527, 3.974, 21.153], [8.278, 0.261, 17.398], [3.276, 3.653, 22.97], [3.276, 5.092, 21.44], [8.524, 7.758, 22.541], [5.027, 2.508, 22.544], [3.278, 1.211, 22.914], [8.614, 1.59, 18.856], [1.521, 1.253, 20.964], [6.807, 7.866, 19.143], [4.94, 10.422, 17.367], [6.775, 10.346, 21.446], [3.303, 4.098, 17.511], [6.558, 4.689, 15.281], [10.38, 7.04, 15.667], [8.526, 2.508, 22.548], [1.9, 0.356, 14.471], [8.123, 2.687, 16.745], [6.78, 1.213, 22.922], [2.879, 3.41, 15.618], [5.042, 2.693, 17.152], [1.634, 6.505, 18.791], [9.038, 5.387, 15.04], [8.132, 4.982, 12.892], [4.249, 1.372, 15.212], [7.432, 7.191, 14.764], [2.726, 8.784, 13.568], [3.745, 5.744, 14.534], [4.33, 3.332, 13.561], [1.73, 5.265, 17.31], [6.805, 1.779, 14.402], [6.474, 3.349, 12.809]]}, "structure_after_r2SCAN": {"cell_angstrom": [10.5, 10.5, 28.0], "elements": "O O O O O O Si Si O Si Si O Si Si O O O Si O O O O O Si O Si O O O O O O Si O O Si Si Si O Si O O O O Si O O O Si O O Si Si Si O Si O O O Si O Si O O O Si O O O Si O O O Hf O Hf O O Hf O O O O O Hf Hf O O O O O O Hf O Hf O O O O Hf O O O O O O Hf Hf Hf Hf O O Hf O O O Hf Hf O O O Hf O O O Hf Hf Hf O Hf O O O Hf Hf O O Hf O O O O O Hf Pr O Pr O Pr O O O O Pr", "tags": "0100101101011100000011111000011001011101100101010000111000100011111111112112211222121222121121121111222111121211222221222121222221211211121121111111111111", "positions_angstrom": [[6.141, 8.973, 7.323], [1.542, 4.244, 13.24], [9.391, 1.949, 9.082], [10.166, 5.298, 6.276], [0.914, 7.801, 9.879], [6.963, 2.756, 8.435], [8.33, 3.206, 9.222], [0.34, 0.804, 15.582], [1.742, 6.793, 5.504], [4.894, 8.683, 10.306], [8.683, 5.002, 6.883], [8.564, 0.228, 11.109], [9.719, 8.636, 16.708], [4.401, 0.663, 11.709], [5.403, 3.307, 6.477], [3.148, 7.397, 7.681], [1.824, 9.548, 8.006], [3.17, 6.574, 6.277], [3.683, 3.306, 8.455], [4.172, 9.455, 9.072], [6.043, 0.894, 11.678], [0.489, 8.63, 17.791], [9.375, 6.652, 11.236], [3.586, 3.294, 10.093], [4.751, 7.075, 10.277], [0.199, 6.823, 6.027], [8.494, 9.266, 6.599], [4.538, 7.1, 5.548], [6.724, 8.22, 5.027], [3.903, 1.794, 10.654], [1.51, 6.122, 11.562], [7.877, 6.436, 6.661], [0.592, 8.653, 8.593], [2.148, 3.724, 10.657], [10.077, 9.801, 9.076], [9.03, 0.405, 9.544], [0.394, 7.297, 11.343], [7.131, 10.141, 11.602], [7.638, 0.006, 8.837], [8.619, 5.15, 11.377], [3.775, 0.757, 13.152], [3.407, 5.007, 6.528], [8.854, 4.558, 8.456], [10.13, 4.296, 11.365], [5.357, 8.448, 5.966], [8.321, 8.547, 17.618], [4.016, 9.436, 6.308], [1.134, 0.918, 17.067], [8.147, 7.855, 5.817], [7.968, 3.675, 6.197], [6.979, 1.038, 6.489], [7.304, 10.127, 7.31], [2.854, 4.5, 14.164], [5.57, 5.672, 9.964], [7.274, 9.53, 13.083], [4.506, 4.257, 7.444], [0.11, 7.644, 7.429], [5.345, 5.358, 8.357], [6.446, 9.036, 10.621], [3.329, 9.028, 7.756], [9.567, 7.525, 5.049], [6.842, 2.643, 6.825], [7.953, 3.583, 10.741], [4.891, 8.485, 14.101], [4.076, 9.546, 11.456], [6.447, 8.916, 14.345], [4.761, 4.355, 10.666], [9.781, 10.04, 15.846], [7.025, 5.783, 10.619], [1.177, 4.557, 11.682], [0.624, 8.411, 12.452], [6.644, 10.012, 15.544], [9.693, 4.08, 23.006], [2.46, 9.705, 17.575], [2.638, 8.972, 15.842], [9.692, 10.77, 21.48], [4.442, 9.652, 21.193], [6.141, 5.676, 19.288], [4.564, 7.063, 18.837], [4.441, 6.93, 20.994], [4.442, 4.4, 21.184], [6.19, 4.081, 23.003], [2.494, 2.967, 18.778], [7.942, 9.655, 21.188], [4.447, 1.755, 18.854], [6.192, 5.519, 21.474], [9.694, 6.886, 22.946], [9.69, 1.637, 22.957], [6.268, 2.979, 19.032], [0.941, 9.65, 21.189], [9.709, 6.242, 19.325], [2.813, 5.7, 19.333], [0.941, 8.178, 22.577], [2.654, 0.491, 19.332], [5.009, 6.728, 15.395], [7.943, 4.405, 21.191], [9.77, 3.05, 18.689], [9.733, 1.934, 15.22], [7.701, 5.741, 17.324], [6.29, 9.66, 17.7], [4.45, 1.679, 20.996], [7.942, 6.933, 20.991], [2.689, 9.326, 23.008], [6.026, 0.425, 19.339], [2.84, 8.163, 18.771], [9.683, 0.579, 19.402], [6.21, 4.326, 17.454], [0.942, 2.931, 22.582], [7.862, 6.945, 18.868], [4.441, 8.179, 22.58], [5.137, 8.031, 17.003], [4.417, 5.673, 17.238], [9.694, 5.517, 21.474], [2.692, 6.884, 22.949], [0.946, 6.928, 20.991], [9.69, 9.328, 23.004], [2.692, 10.764, 21.479], [7.834, 1.408, 15.627], [6.191, 6.887, 22.948], [6.192, 9.328, 23.006], [7.943, 1.685, 20.996], [0.761, 1.813, 18.95], [0.944, 4.398, 21.187], [7.725, 0.636, 17.471], [2.693, 4.078, 23.004], [2.693, 5.516, 21.474], [7.941, 8.183, 22.576], [4.443, 2.933, 22.578], [2.694, 1.636, 22.949], [8.093, 1.992, 18.896], [0.938, 1.678, 20.999], [6.237, 8.263, 19.196], [4.369, 10.798, 17.329], [6.192, 10.771, 21.481], [2.763, 4.466, 17.515], [6.087, 5.018, 15.31], [9.821, 7.401, 15.728], [7.942, 2.932, 22.583], [1.539, 0.655, 14.543], [7.642, 3.05, 16.771], [6.196, 1.638, 22.956], [2.511, 3.751, 15.592], [4.527, 3.043, 17.207], [1.076, 6.873, 18.802], [8.521, 5.687, 15.148], [8.063, 4.963, 12.923], [3.909, 1.767, 15.196], [6.972, 7.452, 14.82], [2.464, 9.145, 13.6], [3.349, 6.03, 14.424], [4.068, 3.597, 13.573], [1.193, 5.629, 17.319], [6.378, 2.036, 14.45], [6.227, 3.543, 12.761]]}, "notes_on_the_results": {"known_limit": "Where our DFT code holds a lanthanide's 4f shell in the core, it uses pslibrary's PAW files with an added f projector. That projector was set by agreement with VASP, so a repeat in VASP isn't wholly independent. "}, "run_times": ["melt and quench of 2 cells with the learned potential PET-MAD, 64 runs (154 atoms): 2,975 to 7,373 s each on 4 vCPUs (AMD EPYC, Intel Xeon).", "r²SCAN relaxation in our DFT code, 128 runs (154 atoms): 126 to 710 s each on 16 vCPUs (AMD EPYC, Intel Xeon).", "HSE06 single point in our DFT code, 4 runs (154 atoms): 412 to 942 s each on 16 vCPUs (AMD EPYC, Intel Xeon)."]}